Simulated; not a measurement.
{"formula": "Hg3ZnS4", "space_group": "P-43m", "property": "point defect", "of": {"defect": "Zn vacancy"}, "method": {"name": "HSE06 supercell at one k-point, with the atoms held where r²SCAN+rVV10 left them after a search in PBEsol, and corrected for its size", "program": "VASP 6.6.1, with our DFT code for the band gap and the permittivities, and pydefect 0.10.1 for the correction", "known_error": "This sort of defect wasn't checked systematically, but donors' levels deeper than 0.1 eV were 0.3 eV from measured ones on average, and anion vacancies' 0.5 eV."}, "notes": ["Charges from +4 to −2 were calculated, in a supercell of 48 atoms whose images lie 10.0 Å apart. There, at one mean-value k-point, away from Γ, VASP relaxed 44 defect structures with PBEsol, and then, with r²SCAN+rVV10, the best at each charge that the defect held. A relaxation stops, often at its first step in the second functional, once it is predicted to gain under 4 meV more in the first or 8 meV in the second, and that gain is counted. One that runs out of steps may have up to 50 meV left. The size correction (after Kumagai and Oba) uses a static permittivity of 18.5, from our DFT code's perturbation theory with r²SCAN. That functional gives this crystal a direct gap of only 0.44 eV, so the permittivity is a rough one, from a coarse k-mesh that avoids the points of high symmetry.", "Only the nearest neighbours are listed, so longer bonds may be left out."], "caution": "Some of these results are doubtful; see the notes after them.", "structure": {"cell": {"a": 5.757}, "sites": [["Hg", "3c", 0, 0.5, 0.5], ["Zn", "1a", 0, 0, 0], ["S", "4e", 0.2343, 0.2343, 0.2343]], "relaxed_in": "r²SCAN+rVV10", "starting_structure": "a calculated one from the Alexandria database"}, "values": {"host_band_gap_eV": 1.04, "stable_charges": null, "transition_levels": [{"charges": "+4/+2", "above_valence_band_eV": 0.53, "below_conduction_band_eV": 0.52}, {"charges": "+2/0", "above_valence_band_eV": null, "below_conduction_band_eV": null}, {"charges": "0/-2", "above_valence_band_eV": 0.71, "below_conduction_band_eV": 0.33}]}, "ground_state": {"method": "r²SCAN+rVV10", "program": "our DFT code", "energy_above_hull_meV_per_atom": 42, "magnetic_order": "none"}, "notes_on_the_results": {"notes": ["VASP then ran HSE06 on seven of the defect's structures and on the perfect cell, with the atoms held. Those are the states that were stable in r²SCAN or might become so, and the hybrid hasn't tested any other charge. The valence-band top is the perfect cell's highest level, moved by r²SCAN's step from its k-point to the true top, and the gap of 1.0 eV is HSE06's by our DFT code. These values leave out spin–orbit coupling, which narrows the ground state's gap by 0.04 eV.", "As the Fermi level rises through the gap, the defect's charge seems to go from +4 to +2, then 0, then −2. (+4/+2) lies 0.53 eV above the valence-band top and 0.52 eV below the conduction-band bottom. It takes more than one electron at once (negative U), and there the charge +3 lies 0.31 eV higher. (+2/0) isn't settled: at a charge of +1, not every starting structure settled in the search for a distortion that traps its electron. Whatever that state's energy, the charges +2 and 0 cross 0.68 eV above the valence-band top and 0.36 eV below the conduction-band bottom. The charge of 0 may not be stable at all, since the state at a charge of +1 may lie lower. (0/−2) lies 0.71 eV above the valence-band top and 0.33 eV below the conduction-band bottom. It takes more than one electron at once (negative U), and there the charge −1 lies 0.58 eV higher.", "Counting from the valence-band top, the study from r²SCAN+rVV10's energies, in the same gap, has (+4/+2) at 0.36 eV; (+2/0) at 0.55 eV; (0/−2) unsettled at 0.58 eV. Not all of that study's levels are settled.", "At a charge of −2, its 4 nearest S (at first 2.34 Å away) move about 0.15 Å inwards. At a charge of 0, its 4 nearest S (at first 2.34 Å away) move by 0.1 to 0.6 Å inwards, and two S have formed a bond of 2.08 Å. At a charge of +2, one S atom nearby moves 2.2 Å, into the empty site, and then has 2 S at 2.06 to 2.09 Å. At a charge of +4, one S atom nearby moves 2.0 Å, into the empty site, and then has 2 S at 1.98 to 2.11 Å, while one other S atom moves 2.0 Å towards the site, and 4 atoms have between them formed 3 S–S bonds of 1.98 to 2.12 Å.", "At a charge of +1, HSE06 leaves a force of 0.7 eV/Å, net of any in the perfect cell, on an atom of a localised state that misses being stable by 0.48 eV, so that state might gain up to some tenths of an eV by relaxing.", "At a charge of 0 or above, the vacancy's holes can bond the anions around it in many ways. So further starting structures brought those anions together, or moved one towards the empty site. The most promising new structures, if any, were also relaxed in r²SCAN+rVV10, and count where it finds them clearly lower. A still lower one isn't ruled out. Not every starting structure settled in the search for a distortion that traps an electron at a charge of +2, so a lower state at a charge of +1 may have been missed.", "These further numbers aren't settled. By HSE06's own states, at +4, +3, +2, +1, 0, −1 and −2, (+2/+1) lies 0.11 eV inside the conduction band.", "The remaining notes are on the crystal's structure and ground state.", "In r²SCAN+rVV10, a gap as narrow as this crystal's is often half the real one, or less."]}, "run_times": {"this_property": ["Our DFT code, r²SCAN single point, 2 runs (8 atoms): 4 s (54 k-points) and 6 s (256 k-points) on 4 vCPUs (AMD EPYC).", "Our DFT code, r²SCAN single point with band energies, 3 runs (8 atoms): from 5 s (128 k-points, bands at 2 k-points) to 12 s (128 k-points, bands at 48 k-points) on 4 vCPUs (AMD EPYC), summing to 25 s.", "Our DFT code, HSE06 single point with band energies (8 atoms, 5×5×5 k-mesh, bands at 2 k-points): 45 s on 16 vCPUs (AMD EPYC).", "Our DFT code, r²SCAN DFPT permittivity and Born charges with their ground state (8 atoms, 54 k-points): 1.7 min on 4 vCPUs (AMD EPYC).", "Our DFT code, r²SCAN DFPT Γ-point phonons with their ground state (8 atoms, 54 k-points): 9.4 min on 4 vCPUs (AMD EPYC).", "pydefect, finite-size charge corrections, 59 runs: 2 to 3 s each on 4 vCPUs, summing to 2.1 min.", "Its runs, timed or not, include those on the perfect crystal, and the semilocal search for the defect's structures."]}}